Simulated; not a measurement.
{"series": "Permittivity and gap: anatase TiO₂ with 2 In for Ti in 16 formula units, made neutral, in the lowest arrangement found, stress-free", "what_changes": "what makes it neutral", "about": "These values are gathered from the members' own records, and the series may have further members that aren't given here. A pair of members is compared in the methods that have both. The methods disagree on it if two put it in opposite orders, each by more than any stated margin, and it's otherwise too close to tell if one is within that margin. Signs are counted likewise. A percentage is null where the mean size is within the margin. Agreement between methods doesn't show that they're right.", "quantities": [{"quantity": "1000 over the mean static permittivity", "methods_and_checks": ["DFT in VASP at 0 K, in small ordered cells, from structures that the learned potential PET-MAD proposed. Each functional has its own relaxations. A ferroelectric cell's permittivity is that of one frozen domain. So a dopant or strain that makes it more polar can lower it here, and yet raise it at room temperature, by bringing the Curie point nearer. No such permittivity has a check against measurements. Of the checks against measurements that bear on such cells, r²SCAN+rVV10 passed 1 and missed 3, as the members' records say. It missed the check of changes with doping and alloying. A doped cell is one arrangement in one shape of cell, either of which can decide the sign of a change."]}, {"quantity": "the permittivity between fields of ±1 MV/cm along the most polarisable axis", "methods_and_checks": ["DFT in VASP at 0 K, in small ordered cells, from structures that the learned potential PET-MAD proposed. Each functional has its own relaxations. Of the checks against measurements that bear on such cells, r²SCAN+rVV10 passed none and missed 1, as the members' records say. A doped cell is one arrangement in one shape of cell, either of which can decide the sign of a change."], "agreement": {"margin": 2.1, "all methods": {"on_each_pair's_order": {"agree": 2, "disagree": 0, "too_close_to_tell": 1}}, "PBEsol against r²SCAN+rVV10": {"on_each_pair's_order": {"agree": 2, "disagree": 0, "too_close_to_tell": 1}, "mean_difference": 5.6, "mean_absolute_difference_as_percent_of_the_mean_size": 7.7}}}, {"quantity": "the gap, in eV", "methods_and_checks": ["DFT in VASP at 0 K, in small ordered cells, from structures that the learned potential PET-MAD proposed. Each functional has its own relaxations, but for the hybrids and any G₀W₀, which are on the r²SCAN+rVV10 structures. Of the checks against measurements that bear on such cells, HSE06 passed 1 and missed none, as the members' records say. A doped cell is one arrangement in one shape of cell, either of which can decide the sign of a change."], "agreement": {"margin": 0.02, "all methods": {"on_each_pair's_order": {"agree": 2, "disagree": 0, "too_close_to_tell": 1}}, "PBEsol against r²SCAN+rVV10": {"on_each_pair's_order": {"agree": 2, "disagree": 0, "too_close_to_tell": 1}, "mean_difference": -0.387, "mean_absolute_difference_as_percent_of_the_mean_size": 15.1}, "HSE06 against r²SCAN+rVV10": {"on_each_pair's_order": {"agree": 2, "disagree": 0, "too_close_to_tell": 1}, "mean_difference": 1.15, "mean_absolute_difference_as_percent_of_the_mean_size": 44.9}, "dielectric-dependent hybrid against r²SCAN+rVV10": {"on_each_pair's_order": {"agree": 2, "disagree": 0, "too_close_to_tell": 1}, "mean_difference": 1.07, "mean_absolute_difference_as_percent_of_the_mean_size": 41.8}}}]}